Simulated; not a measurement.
{"formula": "LiAmCl4", "space_group": "I4_1/a", "property": "Bader charges", "method": {"name": "r²SCAN, with Bader's analysis of the density", "program": "our DFT code", "known_error": "In our tests on over 100 crystals, our DFT code's and VASP's mean charges of an element differed by 0.01 e in the median, and by about 0.3 e at most, in perchlorates, where our DFT code's match a calculation with all the electrons."}, "notes": ["A Bader charge is not an oxidation state: in a salt it's usually smaller, and in an alloy it also counts how the atoms share the space.", "Our own script averages the atoms' charges, and gives any maximum of the density on a bond between two like atoms of a non-metal or metalloid to those atoms.", "The values leave out spin–orbit coupling.", "The remaining notes are on the crystal's structure and ground state.", "Nearly all the compounds of Am from which the hull is built are copies of like elements' compounds, so a missing competing phase is likelier than usual.", "A partly filled 5f shell has several states in r²SCAN, and a calculation can end in one that is up to 0.1 eV per atom above the lowest, with another gap and another ranking of the magnetic orders. In our tests against measurement, r²SCAN bound trivalent americium too weakly, by about 0.8 eV for each Am atom, and tetravalent by 0.4. So it can make americium divalent where it really isn't.", "The ground state's moments on americium are the spins alone, without the orbital moments that spin–orbit coupling brings. In trivalent americium, the usual kind, the orbital moment cancels the spin, so americium may really have no moment.", "r²SCAN puts the filled 5f levels of americium too high and the empty ones too low, so the real gap may be much wider than r²SCAN's, as it was by 1.5 to 2 eV in our tests of three dioxides.", "The ground state's two gaps alone don't show whether spin–orbit coupling has inverted the bands.", "With spin–orbit coupling a gap in r²SCAN is usually too narrow, unless the bands are inverted, so it needn't be nearer the real one than the gap without.", "r²SCAN can choose the wrong magnetic order, or give one to a crystal that really has none."], "caution": "The crystal's structure or ground state is in some doubt; see the notes after the results.", "structure": {"origin_choice": 2, "cell": {"a": 6.509, "c": 13.377}, "sites": [["Li", "4a", 0, 0.25, 0.125], ["Am", "4b", 0, 0.25, 0.625], ["Cl", "16f", 0.1738, 0.0243, 0.79]], "relaxed_in": "r²SCAN", "starting_structure": "a guess, made by putting other elements into another crystal's structure, with its cell estimated from like compounds, by learned potentials and a fit to DFT's volumes"}, "values": {"mean_charges_e": {"Li": 0.91, "Am": 2.06, "Cl": -0.74}, "mean_basin_volumes_Å3": {"Li": 3.8, "Am": 19.2, "Cl": 29.6}}, "ground_state": {"method": "r²SCAN", "program": "our DFT code", "energy_above_hull_meV_per_atom": 0, "magnetic_order": "ferromagnetic", "kind_of_order_is_decided_in_this_method": false}, "notes_on_the_results": {"notes": ["The remaining notes are on the crystal's structure and ground state.", "The magnetic order is undecided, since the lowest states are too close to rank with confidence.", "The gap depends on the order: in r²SCAN and on the same k-points, another state, with opposed spins and no net moment, has a gap that is 0.18 eV wider."]}, "run_times": {"this_property": ["Our DFT code, r²SCAN single point with Bader charges (12 atoms, 128 k-points, spin-polarised): 2.1 min on 4 vCPUs (Intel Xeon)."]}}